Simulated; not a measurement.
{"formula": "Mg2AgBi", "space_group": "P4/mmm", "property": "plasma frequency and Fermi velocity", "method": {"name": "r²SCAN", "program": "The DFT code and BoltzTraP2 26.3.1", "known_error": "In our tests on 28 metals, its plasma frequencies missed the measured ones by 13% in the median and were mostly too high, most of all in the magnets Fe and FeSn, at 1.7 and 2.6 times the measured."}, "notes": ["BoltzTraP2 interpolated the bands from 540 irreducible k-points. The sums over the Fermi surface are at 300 K, without spin–orbit coupling. The plasma frequency is Drude's, unscreened. All electrons are taken to have one mean free path λ, which isn't calculated. Correlations that make electrons heavier are left out."], "structure": {"cell": {"a": 3.435, "c": 7.573}, "sites": [["Mg", "2g", 0, 0, 0.2031], ["Ag", "1c", 0.5, 0.5, 0], ["Bi", "1d", 0.5, 0.5, 0.5]], "relaxed_in": "r²SCAN", "starting_structure": "a calculated one from the Alexandria database"}, "values": {"plasma_frequency_eV": 7.39, "rms_fermi_velocity_1e5_m_per_s": 11.5, "resistivity_times_mean_free_path_1e-16_ohm_m2": 11.0, "lowest_plasma_frequency_eV": 6.83, "highest_plasma_frequency_eV": 7.65, "resistivity_times_mean_free_path_along_best_axis_1e-16_ohm_m2": 10.5, "resistivity_times_mean_free_path_along_worst_axis_1e-16_ohm_m2": 12.2}, "ground_state": {"method": "r²SCAN", "program": "dft", "energy_above_hull_meV_per_atom": 156, "magnetic_order": "none"}, "notes_on_the_results": {"notes": ["The plasma frequency is 7.65 eV in the ab plane and 6.83 along c, with a root mean square of 7.39. On their own k-mesh, these sums have 0.35 states per eV and atom at the Fermi level.", "The resistivity times λ is 10.5 × 10⁻¹⁶ Ω m² in the ab plane and 12.2 along c, with a harmonic mean of 11.0."]}, "run_times": {"this_property": ["r²SCAN single point with band energies, 5 runs (4 atoms, 486 k-points): from 8 s (bands at 90 k-points) to 16 s (bands at 540 k-points) on 4 vCPUs, summing to 56 s.", "BoltzTraP2, band interpolation and Boltzmann transport, 3 runs (4 atoms, 4 bands): from 12 s (228 irreducible k-points) to 14 s (540 irreducible k-points) on 4 vCPUs (AMD EPYC), summing to 40 s.", "Together these used 6.4 vCPU-minutes."]}}